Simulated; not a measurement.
{"formula": "LaNiIrSn2", "space_group": "P4/nmm", "property": "orbital make-up of the electronic states", "method": {"name": "r²SCAN, with Löwdin's projections of the states", "program": "our DFT code", "known_error": "In our tests on 61 crystals, our DFT code and VASP agreed within 0.05 eV on a centre and 1 point on a share nine times in ten, but another choice of orbitals often changes a share by 10 to 60% of itself, and typically moves a centre by 0.1 eV, or by 0.3 for an early metal's d and 0.7 for a metal's p."}, "notes": ["Our DFT code projects the states on free atoms' orbitals, made orthogonal by Löwdin's method, and our own script averages over energy, so counts and shares are approximate.", "A shell's centre is the mean energy of the middle 80% of its filled states, over all its element's atoms, and its marks are the means around their 10% and 90% points. Its count includes its share of the bonds, so a formally empty shell has one too.", "Energies are from the Fermi level, and states are counted down to −12 eV, or −17 for La 5d, Sn 5s and Sn 5p. A shell may have gaps between its marks, so its centre is a mean and needn't be a level. Weight in a distant band can pull a mark far out, and the centre too.", "Densities of states are of both spins, and are converged to about 5%, except beside narrow peaks and in dips. Those at the Fermi level are averaged over about 0.1 eV, so beside a steep edge they take in its tail.", "The rest of the states lies in shells that aren't named, such as most elements' outer s, or in no orbital, as between the atoms. Most metals' empty p shells aren't projected on, so their neighbours' counts and shares take in part of that weight.", "The d shell of La is wide enough to take in part of the neighbours' states, so its weight in the filled states and at the Fermi level can be too high.", "The f shell of La is empty in the free atom, so its count is mixed in from other states, and its weight in the filled states and at the Fermi level depends much on the projection.", "These states are calculated without spin–orbit coupling, which would split Ir 5d and Sn 5p."], "structure": {"origin_choice": 2, "cell": {"a": 4.45, "c": 10.521}, "sites": [["La", "2c", 0.25, 0.25, 0.247], ["Ni", "2c", 0.25, 0.25, 0.6234], ["Ir", "2a", 0.75, 0.25, 0], ["Sn", "2b", 0.75, 0.25, 0.5], ["Sn", "2c", 0.25, 0.25, 0.8619]], "relaxed_in": "r²SCAN", "starting_structure": "a calculated one from the Open Quantum Materials Database"}, "values": {"filled_shells": {"La 5d": {"electrons_per_atom": 2.2, "centre_eV": -2.57, "lower_mark_eV": -7.2, "upper_mark_eV": -0.4}, "La 4f": {"electrons_per_atom": 0.2, "centre_eV": -1.77, "lower_mark_eV": -4.6, "upper_mark_eV": -0.3}, "Ni 3d": {"electrons_per_atom": 8.9, "centre_eV": -1.85, "lower_mark_eV": -3.0, "upper_mark_eV": -1.0}, "Ir 5d": {"electrons_per_atom": 8.1, "centre_eV": -2.69, "lower_mark_eV": -4.5, "upper_mark_eV": -1.3}, "Sn 5s": {"electrons_per_atom": 1.3, "centre_eV": -7.93, "lower_mark_eV": -9.7, "upper_mark_eV": -3.4}, "Sn 5p": {"electrons_per_atom": 2.8, "centre_eV": -3.23, "lower_mark_eV": -6.1, "upper_mark_eV": -0.8}}, "states_at_the_fermi_level_per_eV_per_atom": 0.43, "mean_states_per_eV_per_atom_in_ranges_from_the_fermi_level": {"−1.5 to 0 eV": 0.71, "−0.3 to 0 eV": 0.42, "0 to 0.3 eV": 0.46, "0 to 1.5 eV": 0.51}, "shares_at_the_fermi_level_percent": {"La 5d": 31, "Sn 5p": 24, "Ni 3d": 17, "Ir 5d": 15, "La 4f": 3, "Sn 5s": 2, "the rest": 6}, "states_at_the_fermi_level_per_eV_per_atom_of_its_element": {"La 5d": 0.67, "La 4f": 0.072, "Ni 3d": 0.37, "Ir 5d": 0.32, "Sn 5s": 0.024, "Sn 5p": 0.26}}, "ground_state": {"method": "r²SCAN", "program": "our DFT code", "energy_above_hull_meV_per_atom": 0, "magnetic_order": "none"}, "notes_on_the_results": {"notes": ["Within 1.5 eV of the Fermi level the density of states, per eV and atom and averaged over about 0.1 eV, is highest (1.28) at the lower end of that range. Within 1.5 eV of the Fermi level it is lowest (0.41) at −0.10 eV."]}, "run_times": {"this_property": ["Our DFT code, r²SCAN single point with density of states (10 atoms, 256 k-points, 1,575-point k-mesh for the density of states): 22 s on 16 vCPUs (AMD EPYC)."]}}